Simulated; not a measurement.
{"fragment": "CHCCC", "formula": "C4H", "face": "Ru(10-15)", "about": "Part of a network of reactions for the thermal atomic layer deposition of Ru on itself. The slab was cut from the crystal at rev-vdW-DF2's lattice (a = 2.711, c = 4.276 Å), and is 7.2 Å thick, with its lowest 50% of atoms held. It has narrow (0001) terraces, between steps of both close-packed sorts. In rev-vdW-DF2's tests of this slab with Cl, CO and an adatom, a finer k-mesh than the energies' moved an energy of adsorption by up to 0.01 eV (0.6%), a wider cell (where the site was the same) by 0.01 eV (0.6%), and more held layers by 0.13 eV (7.0%), where the percentages are of those energies' mean size.", "method": "Plane-wave PAW DFT. rev-vdW-DF2 made the structures and vibrations, from starts that learned potentials proposed, and r²SCAN+rVV10, optB88-vdW and RPBE are single points on those structures. optB88-vdW is close kin to rev-vdW-DF2, so their agreement shows little, and RPBE has no dispersion, so it binds large fragments too weakly. A star marks what is adsorbed. Each fragment is alone in its cell on a clean face, where a film that grows is crowded and rough. Energies are electronic, with no zero-point energy unless they say so. The slab is Ru80, with its lowest 40 atoms held, in a cell of 1.35 nm² by 22.5 Å, with a dipole correction. Its k-mesh is 2×2 shifted for structures and 3×3 for energies, which are extrapolated from a Gaussian smearing of 0.2 eV. Each energy had a search for lower electronic states. rev-vdW-DF2's also tested for a magnet, and the other methods have spin only where it found one. Free molecules and solids were relaxed in rev-vdW-DF2 too, in cells and meshes of their own, and each method has one cutoff for them and the slab. Atoms count as bonded within 1.22 times the sum of their covalent radii plus 0.1 Å, and hollows of different stacking aren't told apart. Wavenumbers are with the slab held still, so by the reduced mass the stretch of a bond to one of its atoms is too low, by up to about half where that atom is much the lighter.", "search": "The learned potential PET-MAD relaxed 112 starts, which were made by docking it at random sites. It then tried 64 changes to the lowest. Another learned potential relaxed 144 more starts. DFT relaxed 5 of the proposed structures.", "known_errors": ["Against 9 binding energies of H, O and small molecules on Ru, Rh and Ir, derived from measurements, the mean absolute error was 0.33 eV (29% of the mean size) in rev-vdW-DF2, 0.49 (43%) in r²SCAN+rVV10, 0.33 (29%) in optB88-vdW and 0.29 (25%) in RPBE. In rev-vdW-DF2, all of them were too strong. RPBE's error is mostly that of NH₃ and two alkanes, which it binds too weakly or not at all. In rev-vdW-DF2, 7 differences between them of over 0.2 eV (0.61 on average) were 25% off, and 100% had the right sign. So rev-vdW-DF2 missed our pass mark (0.2 eV and 25%, with differences under 50% off and 85% right in sign). Trends between faces are barely tested. No measured case had a halogen, a precursor or a large ligand, or was on Mo or a compound.", "A random 75 early fragments were searched again, about three times as hard and from another seed. In rev-vdW-DF2 that found a state over 0.1 eV lower (3% of a mean formation energy) in 6 of them, by at most 0.8 eV. The larger ones among them had had about 50 to 65 starts on PET-MAD, where later ones have 112."], "first_starts_that_became_something_else_on_PET-MAD": {"cyclo[C(CH)CC]*": 1, "CCCC* + H*": 1}, "formation_energy_eV": {"reaction": "4 CH4(g) → CHCCC* + 7.5 H2(g)", "rev-vdW-DF2": 4.49, "r²SCAN+rVV10": 4.98, "optB88-vdW": 4.72, "RPBE": 5.93, "range": "1.44 eV, 29% of their mean size (0.49 eV without RPBE)", "signs": "agree"}, "in_rev-vdW-DF2": {"bonded": "C to 4 Ru; C to 2 Ru (×3)", "bonds_to_the_slab_Å": {"C1–Ru(s)": [2.09, 2.11, 2.3, 2.37], "C2–Ru(s)": [2.16, 2.23], "C3–Ru(s)": [2.13, 2.21], "C4–Ru(s)": [2.09, 2.22]}, "own_bonds_Å": {"C1–C2": 1.38, "C2–C3": 1.36, "C3–C4": 1.39, "C4–H5": 1.1}, "bader_charge_e": -1.09, "bader_charges_e": {"C1": -0.42, "C2": -0.26, "C3": -0.28, "C4": -0.22, "H5": 0.07}, "work_function_eV": {"clean": 4.87, "with_it": 4.78}, "d_band_centre_of_the_bonded_atoms_when_clean_eV": -1.45, "largest_move_of_a_slab_atom_Å": 0.08, "wavenumbers_cm-1": "182 232 260 282 323 358 385 435 498 692 774 1002 1257 1651 3016", "poses_and_their_eV_above_it_on_the_structures_mesh": [["C to 4 Ru; C to 2 Ru (×3)", 0.0], ["C to 3 Ru; C to 2 Ru (×3)", 0.09], ["C to 3 Ru; C to 2 Ru (×3)", 0.14], ["C to 3 Ru (×3); C to 2 Ru", 0.15], ["C to 4 Ru; C to 2 Ru (×3)", 0.16]], "structure_Å": "C1 0.00 0.00 0.28; C2 -1.31 0.38 0.52; C3 -2.48 0.97 0.87; C4 -3.66 1.54 1.32; H5 -3.75 2.11 2.26; Ru(s) -0.52 -1.46 -1.50; Ru(s) -0.81 1.24 -1.48; Ru(s) 1.68 -1.18 -0.11; Ru(s) 1.46 1.47 -0.12; Ru(s) -2.89 -0.38 -0.73; Ru(s) -3.20 2.37 -0.69; Ru(s) -5.14 0.79 0.05"}, "run_times": ["a search for a fragment's poses with the learned potential PET-MAD (85 atoms): 518 s on 16 vCPUs (Intel Xeon).", "relaxations with a learned potential, and not DFT (85 atoms): 19 s on one shared H100.", "rev-vdW-DF2 relaxation of a slab, 6 runs (80 to 85 atoms): 45 to 291 s each on 16 vCPUs (AMD EPYC, Intel Xeon).", "rev-vdW-DF2 single point on a slab, with a search for lower electronic states, 4 runs (80 to 85 atoms): 29 to 547 s each on 16 vCPUs (AMD EPYC, Intel Xeon).", "r²SCAN+rVV10 single point on a slab, with a search for lower electronic states, 2 runs (80 to 85 atoms): 156 to 476 s each on 16 vCPUs (AMD EPYC, Intel Xeon).", "optB88-vdW single point on a slab, with a search for lower electronic states, 2 runs (80 to 85 atoms): 54 to 90 s each on 16 vCPUs (AMD EPYC).", "RPBE single point on a slab, with a search for lower electronic states, 2 runs (80 to 85 atoms): 37 to 71 s each on 16 vCPUs (AMD EPYC, Intel Xeon).", "rev-vdW-DF2 force constants of an adsorbate by finite differences in the DFT code (85 atoms): 963 s on 16 vCPUs (Intel Xeon)."]}